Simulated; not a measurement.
{"formula": "Pd6BP", "space_group": "P-31c", "property": "orbital make-up of the electronic states", "method": {"name": "r²SCAN, with Löwdin's projections of the states", "program": "our DFT code", "known_error": "In our tests on 61 crystals, our DFT code and VASP agreed within 0.05 eV on a centre and 1 point on a share nine times in ten, but another choice of orbitals often changes a share by 10 to 60% of itself, and typically moves a centre by 0.1 eV, or by 0.3 for an early metal's d and 0.7 for a metal's p."}, "notes": ["Our DFT code projects the states on free atoms' orbitals, made orthogonal by Löwdin's method, and our own script averages over energy, so counts and shares are approximate.", "A shell's centre is the mean energy of the middle 80% of its filled states, over all its element's atoms, and its marks are the means around their 10% and 90% points. Its count includes its share of the bonds, so a formally empty shell has one too.", "Energies are from the Fermi level, and states are counted down to −12 eV, or −17 for B 2p and P 3p. A shell may have gaps between its marks, so its centre is a mean and needn't be a level. Weight in a distant band can pull a mark far out, and the centre too.", "Densities of states are of both spins, and are converged to about 5%, except beside narrow peaks and in dips. Those at the Fermi level are averaged over about 0.1 eV, so beside a steep edge they take in its tail.", "The rest of the states lies in shells that aren't named, such as most elements' outer s, or in no orbital, as between the atoms. Most metals' empty p shells aren't projected on, so their neighbours' counts and shares take in part of that weight."], "structure": {"cell": {"a": 5.262, "c": 9.622}, "sites": [["Pd", "12i", 0.0356, 0.3462, 0.6206], ["B", "2b", 0, 0, 0], ["P", "2c", "1/3", "2/3", 0.25]], "relaxed_in": "r²SCAN", "starting_structure": "a calculated one from the Alexandria database"}, "values": {"filled_shells": {"Pd 4d": {"electrons_per_atom": 9.2, "centre_eV": -3.07, "lower_mark_eV": -5.4, "upper_mark_eV": -1.3}, "B 2p": {"electrons_per_atom": 2.3, "centre_eV": -4.85, "lower_mark_eV": -6.4, "upper_mark_eV": -1.5}, "P 3p": {"electrons_per_atom": 3.3, "centre_eV": -5.3, "lower_mark_eV": -6.7, "upper_mark_eV": -1.0}}, "states_at_the_fermi_level_per_eV_per_atom": 0.42, "mean_states_per_eV_per_atom_in_ranges_from_the_fermi_level": {"−1.5 to 0 eV": 0.75, "−0.3 to 0 eV": 0.39, "0 to 0.3 eV": 0.34, "0 to 1.5 eV": 0.26}, "shares_at_the_fermi_level_percent": {"Pd 4d": 54, "P 3p": 20, "B 2p": 8, "the rest": 18}, "states_at_the_fermi_level_per_eV_per_atom_of_its_element": {"Pd 4d": 0.31, "B 2p": 0.28, "P 3p": 0.67}}, "ground_state": {"method": "r²SCAN", "program": "our DFT code", "energy_above_hull_meV_per_atom": 35, "magnetic_order": "none"}, "notes_on_the_results": {"notes": ["Within 1.5 eV of the Fermi level the density of states, per eV and atom and averaged over about 0.1 eV, is highest (1.98) at −1.45 eV. Within 1.5 eV of the Fermi level it is lowest (0.18) at +0.70 eV."]}, "run_times": {"this_property": ["Our DFT code, r²SCAN single point with density of states (16 atoms, 256 k-points, 1,575-point k-mesh for the density of states): 47 s on 16 vCPUs (Intel Xeon)."]}}